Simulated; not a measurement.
{"formula": "CaCu3Ti4O12", "space_group": "Im-3", "property": "magnetic ground state among collinear orders", "method": {"name": "r²SCAN", "program": "dft", "known_error": "On insulators without a U in our tests, it told rightly whether a magnet has a net moment or is an antiferromagnet in 124 of 135, missed measured ordered moments by 0.4 μB on average, and gave an order to 9 of 22 that really have none."}, "notes": ["The moments are spins alone, and a site's is that within a sphere whose radius is about 0.4 of its atom's shortest bond."], "caution": "Some of these results are doubtful; see the notes after them.", "values": {"magnetic_order": "antiferromagnetic", "kind_of_order_is_decided_in_this_method": true, "net_moment_μB_per_formula_unit": 0.0, "site_moments_μB": {"Cu": [0.64, -0.64], "O": [0.07, -0.07]}, "list_of_orders": [{"order": "the ground state's order (spins opposed in all of the Cu–Cu pairs at 3.69 Å)", "energy_meV_per_magnetic_atom": -6.5}, {"order": "spins opposed in 1/3 of the Cu–Cu pairs at 3.69 Å", "energy_meV_per_magnetic_atom": -4.5}, {"order": "parallel spins", "energy_meV_per_magnetic_atom": 0}, {"order": "spins opposed in 2/3 of the Cu–Cu pairs at 3.69 Å", "energy_meV_per_magnetic_atom": 3.9}]}, "structure": {"cell": {"a": 7.387}, "sites": [["Ca", "2a", 0, 0, 0], ["Cu", "6b", 0, 0.5, 0.5], ["Ti", "8c", 0.25, 0.25, 0.25], ["O", "24g", 0, 0.1777, 0.3032]], "relaxed_in": "r²SCAN", "starting_structure": "a measured one from the Crystallography Open Database"}, "measured": ["The measured magnetic order of its Cu atoms is antiferromagnetic, in ferromagnetic planes stacked antiferromagnetically along [111], down to 2 K, by magnetic susceptibility, on a polycrystal (Krohns et al., arXiv:0907.0627, 2009).", "The measured ordered moment of its Cu atoms is 0.796 μB, at 2 K, by neutron diffraction, on a single crystal (Tung et al., Experimental report 5-41-1243, 2025).", "A real order can be non-collinear, or repeat over a longer distance than any of the few arrangements that are calculated.", "An ordered moment that is measured by neutrons includes the orbital part, and in an antiferromagnet is lowered by zero-point fluctuations of the spins, while a calculated one is the spin within a sphere."], "ground_state": {"method": "r²SCAN", "program": "dft", "energy_above_hull_meV_per_atom": 11}, "notes_on_the_results": {"notes": ["By their coarse meshes of k-points, the list's energies can be several meV off.", "Spins are opposed in all of the Cu–Cu pairs at 3.69 Å and in none at 5.22 Å. The spins form alternating (111) layers, 2.1 Å apart.", "This is the lowest state found from five collinear starts. The list's distances and energies, per Cu, are from rougher runs with fewer k-points, on the structure relaxed from parallel spins. With the full k-points, and relaxed only where that promised a gain, this state lies 6.4 meV per Cu below parallel spins. The list leaves out the state without moments, which lies at +322.", "Without a U, the gap in r²SCAN of a compound with moments on an open d shell can be several times too narrow."]}}